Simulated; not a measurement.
{"formula": "SrW6S8", "space_group": "R-3", "property": "electric field gradients and quadrupole couplings", "method": {"name": "r²SCAN", "program": "dft", "known_error": "In our tests on 74 crystals, 83 quadrupole couplings of various elements lay typically 10% from the measured ones, and within 25% four times in five, though small ones can be far off."}, "notes": ["The gradients are for atoms at rest. Vzz is the tensor's principal value of largest size. A coupling is the size of eQVzz/h, for the isotope's tabulated quadrupole moment Q (Stone, IAEA, INDC(NDS)-0833, 2021). A site's number counts its element's sites in the structure's order.", "Spin–orbit coupling is left out, which can move the gradients at and beside W. In our tests it moved some heavy elements' by next to nothing, and Bi's in Bi₂Se₃ by over half.", "We haven't compared a gradient at W with measurement, so the known error doesn't cover it."], "caution": "Some of these results are doubtful; see the notes after them.", "structure": {"cell": {"a": 9.292, "c": 11.592}, "sites": [["Sr", "3a", 0, 0, 0], ["W", "18f", 0.0139, 0.1715, 0.4044], ["S", "6c", 0, 0, 0.2447], ["S", "18f", 0.0085, 0.376, 0.2508]], "relaxed_in": "r²SCAN", "starting_structure": "a guess, made by putting other elements into another crystal's structure, and relaxing or resizing it with learned potentials"}, "values": {"sites": {"Sr": {"Vzz_1e21_V_per_m2": -7.84, "asymmetry": 0.0, "isotope": "87Sr", "quadrupole_coupling_size_MHz": 57.8, "highest_NQR_line_MHz": 9.64}, "W": {"Vzz_1e21_V_per_m2": -7.59, "asymmetry": 0.78}, "S1": {"Vzz_1e21_V_per_m2": -0.44, "asymmetry": 0.0, "Vzz_axis": "along c", "isotope": "33S", "quadrupole_coupling_size_MHz": 0.745, "highest_NQR_line_MHz": 0.373}, "S2": {"Vzz_1e21_V_per_m2": -3.67, "asymmetry": 0.87, "Vzz_axis": "at 60° to its shortest bond (to W)", "isotope": "33S", "quadrupole_coupling_size_MHz": 6.16, "highest_NQR_line_MHz": 3.44}}}, "ground_state": {"method": "r²SCAN", "program": "dft", "energy_above_hull_meV_per_atom": 131, "magnetic_order": "none"}, "notes_on_the_results": {"notes": ["By Löwdin's projections, S1's p orbital along the axis of Vzz holds 1.50 electrons, and the two across it 1.51 each on average; S2's p orbital along the axis of Vzz holds 1.58 electrons, and the two across it 1.50 each on average. These counts move charge from anions to cations, so they compare only between sites with like neighbours, and to about 0.03 electron. In our tests an imbalance of under 0.2 electron followed the gradient poorly.", "At Sr and W, a coarser mesh of k-points may change the gradient by up to a quarter, or by 0.04 × 10²¹ V/m² where it is small.", "Where the asymmetry is near 1, Vzz's sign and axis say little.", "The remaining notes are on the crystal's structure and ground state.", "The ground state's Fermi level lies about 0.3 eV below a gap of about 1.6 eV, with 2 holes between them for every 15 atoms.", "Spin–orbit coupling takes the ground state's density of states at the Fermi level from 0.60 to 0.45 per eV per atom."]}, "run_times": {"this_property": ["r²SCAN single point with electric field gradients, 2 runs (15 atoms): 9 s (686 k-points) and 12 s (324 k-points) on 16 vCPUs.", "r²SCAN single point (15 atoms, 324 k-points): 7 s on 16 vCPUs (AMD EPYC).", "Together these used 7.5 vCPU-minutes."]}}